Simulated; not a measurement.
{"material": "Pd(111) on MoC(10−11) (tungsten carbide structure)", "family": "metal films on conducting carbides and nitrides", "design": {"metal": "Pd(111)", "substrate": "MoC(10-11)"}, "interface": "Pd(111) on MoC(10−11) (tungsten carbide structure)", "metal_structure": "fcc", "model": "A clean film on a clean face, at 0 K. It is strained to a common cell with at least six of its atoms to a layer, and never to a smaller one or a multiple of that, even where the two lattices match, so it usually meets the face at many different sites. The work of adhesion is the work to part them, or twice the metal's surface energy if that is less. The contact angle follows from it by the Young–Dupré equation.", "method": "r²SCAN+rVV10 with PAW at 450 eV, in the DFT code. The learned potential PET-MAD searched for the face's reconstruction and the film's placing, and DFT relaxed the lowest that it found, with the ceramic's lower half held and the film's outer layers rigid. There is no dipole correction. Each material's crystal and surface energy, and an insulator's band edges, were calculated once beforehand, and aren't among this design's timed runs.", "check_against_measurements": {"summary": "The work of adhesion was compared with published wetting, mostly read at second hand (Samsonov 1980, Xiao 1996, Nicholas 1998, Frage 2002, and others). Nearly all is of liquid drops, whose works were divided by 0.78, the median ratio of the liquids' measured tensions to the calculated surface energies. Only six pairs on these crystals were scored, too few for a verdict. Changes between Ag, Cu, Co and Ni on TiN were 0.89 J/m² off, against 1.68 for predicting none. The one change of substrate was 2.7 J/m² off, against a single doubtful angle for Co on ZrN, so the least change is supported only for a change of metal. On TiN and TiC, Ag, Cu, Co and Sn came out 0.5 to 1.2 J/m² too high. Pairs that reacted in the laboratory or were disputed were left out, though some are allowed here, such as Co on TiC. The angle was not scored, and the height is unchecked. Those six are all on the rock salt structure. Two that were found later, Cu on Mo₂C and Ag on Ti₂SnC, were missed by 0.1 and 0.2 J/m². The second was calculated to wet fully, so its value is just twice silver's surface energy. The other structures are unchecked, as are films of Sb, Bi and compounds.", "properties": {"work of adhesion": {"bar": "missed, with an error in a change of 1.30 J/m² where at most 0.45 was allowed, on 4 independent changes where 8 were needed", "least_change_taken_as_resolved": "1.5 J/m²"}}}, "work_of_adhesion_J_per_m2": 3.78, "work_to_part_J_per_m2": 4.1, "work_to_part_before_sides_relax_J_per_m2": 4.41, "work_to_part_by_PET_MAD_J_per_m2": 3.27, "given_back_as_sides_relax_J_per_m2": {"film": 0.19, "ceramic": 0.11}, "contact_angle_degrees": 0, "metal_surface_energy_J_per_m2": 1.89, "ceramic_surface_energy_mean_of_both_faces_J_per_m2": 3.87, "first_layer_above_highest_ceramic_atom_angstrom": 2.12, "first_layer_to_nearest_ceramic_atom": {"Pd–C": {"least_angstrom": 2.27, "mean_angstrom": 2.77, "film_atoms": 10, "film_atoms_near_the_least": 4, "near_means_within_angstrom": 0.35}, "Pd–Mo": {"least_angstrom": 2.4, "mean_angstrom": 2.58, "film_atoms": 10, "film_atoms_near_the_least": 10, "near_means_within_angstrom": 0.35}}, "in_the_top_angstrom_of_a_cell_of_the_bare_face": "1 Mo and 1 C", "area_angstrom2": 65.8, "film_principal_strains": [0.0487, -0.0427], "angle_as_laid_between_film_shortest_in_plane_bond_and_face_shortest_repeat_degrees": 16.1, "k_mesh": [5, 2, 1], "crystals": ["MoC is indexed in P-6m2, with a = 2.906 Å, c = 2.815 Å, as DFT relaxed it. It started from the Materials Project's entry mp-2305, which PET-MAD relaxed first."], "structure_relaxed_by_PET_MAD": {"cell_angstrom": [[-5.089, 2.712, 0.0], [-3.917, -10.848, 0.0], [0.0, 0.0, 27.71]], "elements": ["C", "C", "C", "C", "C", "C", "Mo", "Mo", "Mo", "Mo", "Mo", "Mo", "C", "C", "C", "C", "C", "C", "Mo", "Mo", "Mo", "Mo", "Mo", "Mo", "C", "C", "C", "C", "C", "C", "Mo", "Mo", "Mo", "Mo", "Mo", "Mo", "C", "C", "C", "C", "C", "C", "Mo", "Mo", "Mo", "Mo", "Mo", "Mo", "C", "C", "C", "C", "C", "C", "Mo", "Mo", "Mo", "Mo", "Mo", "Mo", "Pd", "Pd", "Pd", "Pd", "Pd", "Pd", "Pd", "Pd", "Pd", "Pd", "Pd", "Pd", "Pd", "Pd", "Pd", "Pd", "Pd", "Pd", "Pd", "Pd", "Pd", "Pd", "Pd", "Pd", "Pd", "Pd", "Pd", "Pd", "Pd", "Pd", "Pd", "Pd", "Pd", "Pd", "Pd", "Pd", "Pd", "Pd", "Pd", "Pd"], "positions_angstrom": [[-8.002, -7.75, 5.5], [-5.0, -5.038, 5.5], [-3.956, -7.75, 5.5], [-6.044, -2.326, 5.5], [-3.042, 0.386, 5.5], [-1.998, -2.326, 5.5], [-5.834, -6.916, 5.746], [-2.832, -4.204, 5.746], [-6.878, -4.204, 5.746], [-3.876, -1.492, 5.746], [-4.791, -9.628, 5.746], [-4.92, 1.22, 5.746], [-6.828, -5.742, 7.317], [-3.826, -3.03, 7.317], [-2.782, -5.742, 7.317], [-4.869, -0.317, 7.317], [-5.784, -8.454, 7.317], [-0.824, -0.317, 7.317], [-7.828, -7.683, 7.6], [-4.826, -4.971, 7.6], [-3.783, -7.683, 7.6], [-5.87, -2.259, 7.6], [-2.868, 0.453, 7.6], [-1.824, -2.259, 7.6], [-3.724, -9.217, 9.179], [-5.811, -3.793, 9.179], [-4.767, -6.505, 9.179], [-1.765, -3.793, 9.179], [-3.852, 1.631, 9.179], [-2.809, -1.081, 9.179], [-6.769, -5.718, 9.491], [-3.778, -3.006, 9.495], [-2.73, -5.717, 9.493], [-4.821, -0.299, 9.494], [-5.723, -8.433, 9.488], [-0.771, -0.302, 9.489], [-6.68, -7.251, 11.062], [-3.704, -4.534, 11.073], [-2.648, -7.246, 11.057], [-4.757, -1.817, 11.073], [-1.721, 0.873, 11.058], [-0.698, -1.823, 11.077], [-3.614, -9.19, 11.37], [-5.739, -3.756, 11.396], [-4.667, -6.477, 11.397], [-1.699, -3.748, 11.394], [-3.756, 1.66, 11.359], [-2.73, -1.046, 11.391], [-8.617, -8.013, 12.835], [-5.67, -5.335, 12.962], [-4.586, -8.045, 12.935], [-6.73, -2.57, 12.885], [-3.693, 0.175, 12.921], [-2.69, -2.53, 12.966], [-6.612, -7.286, 13.232], [-3.636, -4.479, 13.233], [-2.58, -7.233, 13.253], [-4.729, -1.775, 13.236], [-1.616, 0.872, 13.199], [-0.592, -1.762, 13.247], [-13.833, -16.513, 15.2], [-11.663, -12.597, 15.561], [-14.115, -13.85, 15.13], [-11.389, -17.894, 15.544], [-9.69, -8.422, 15.452], [-11.825, -9.956, 15.138], [-9.102, -13.952, 15.435], [-11.49, -15.204, 15.68], [-7.202, -9.824, 15.188], [-9.372, -11.291, 15.464], [-12.253, -16.701, 17.776], [-10.088, -12.658, 17.758], [-12.486, -13.958, 17.77], [-14.75, -15.352, 17.632], [-8.051, -8.603, 17.695], [-10.358, -9.925, 17.678], [-12.648, -11.253, 17.711], [-9.856, -15.378, 17.743], [-10.63, -7.181, 17.642], [-7.768, -11.3, 17.637], [-10.62, -16.802, 19.964], [-8.544, -12.734, 19.964], [-10.855, -14.09, 19.964], [-13.165, -15.446, 19.964], [-6.469, -8.666, 19.964], [-8.779, -10.022, 19.964], [-11.089, -11.378, 19.964], [-13.399, -12.734, 19.964], [-9.013, -7.31, 19.964], [-11.324, -8.666, 19.964], [-13.857, -16.802, 22.21], [-11.781, -12.734, 22.21], [-14.091, -14.09, 22.21], [-11.312, -18.158, 22.21], [-9.705, -8.666, 22.21], [-12.016, -10.022, 22.21], [-9.236, -14.09, 22.21], [-11.547, -15.446, 22.21], [-7.161, -10.022, 22.21], [-9.471, -11.378, 22.21]]}, "structure_relaxed_by_DFT": {"cell_angstrom": [[-5.089, 2.712, 0.0], [-3.917, -10.848, 0.0], [0.0, 0.0, 27.71]], "elements": ["C", "C", "C", "C", "C", "C", "Mo", "Mo", "Mo", "Mo", "Mo", "Mo", "C", "C", "C", "C", "C", "C", "Mo", "Mo", "Mo", "Mo", "Mo", "Mo", "C", "C", "C", "C", "C", "C", "Mo", "Mo", "Mo", "Mo", "Mo", "Mo", "C", "C", "C", "C", "C", "C", "Mo", "Mo", "Mo", "Mo", "Mo", "Mo", "C", "C", "C", "C", "C", "C", "Mo", "Mo", "Mo", "Mo", "Mo", "Mo", "Pd", "Pd", "Pd", "Pd", "Pd", "Pd", "Pd", "Pd", "Pd", "Pd", "Pd", "Pd", "Pd", "Pd", "Pd", "Pd", "Pd", "Pd", "Pd", "Pd", "Pd", "Pd", "Pd", "Pd", "Pd", "Pd", "Pd", "Pd", "Pd", "Pd", "Pd", "Pd", "Pd", "Pd", "Pd", "Pd", "Pd", "Pd", "Pd", "Pd"], "positions_angstrom": [[-8.002, -7.75, 5.5], [-5.0, -5.038, 5.5], [-3.956, -7.75, 5.5], [-6.044, -2.326, 5.5], [-3.042, 0.386, 5.5], [-1.998, -2.326, 5.5], [-5.834, -6.916, 5.746], [-2.832, -4.204, 5.746], [-6.878, -4.204, 5.746], [-3.876, -1.492, 5.746], [-4.791, -9.628, 5.746], [-4.92, 1.22, 5.746], [-6.828, -5.742, 7.317], [-3.826, -3.03, 7.317], [-2.782, -5.742, 7.317], [-4.869, -0.317, 7.317], [-5.784, -8.454, 7.317], [-0.824, -0.317, 7.317], [-7.828, -7.683, 7.6], [-4.826, -4.971, 7.6], [-3.783, -7.683, 7.6], [-5.87, -2.259, 7.6], [-2.868, 0.453, 7.6], [-1.824, -2.259, 7.6], [-3.724, -9.217, 9.179], [-5.811, -3.793, 9.179], [-4.767, -6.505, 9.179], [-1.765, -3.793, 9.179], [-3.852, 1.631, 9.179], [-2.809, -1.081, 9.179], [-6.773, -5.722, 9.492], [-3.781, -3.008, 9.494], [-2.734, -5.72, 9.494], [-4.824, -0.299, 9.492], [-5.729, -8.434, 9.49], [-0.774, -0.301, 9.489], [-6.705, -7.258, 11.065], [-3.726, -4.54, 11.072], [-2.672, -7.256, 11.065], [-4.776, -1.825, 11.07], [-1.744, 0.87, 11.057], [-0.716, -1.828, 11.07], [-3.647, -9.201, 11.364], [-5.761, -3.769, 11.383], [-4.698, -6.486, 11.381], [-1.718, -3.76, 11.376], [-3.782, 1.653, 11.353], [-2.751, -1.055, 11.374], [-8.668, -8.025, 12.844], [-5.704, -5.341, 12.95], [-4.636, -8.058, 12.927], [-6.772, -2.588, 12.872], [-3.722, 0.159, 12.91], [-2.717, -2.554, 12.95], [-6.641, -7.283, 13.227], [-3.679, -4.496, 13.227], [-2.623, -7.25, 13.239], [-4.743, -1.778, 13.22], [-1.668, 0.867, 13.191], [-0.639, -1.786, 13.224], [-13.843, -16.509, 15.162], [-11.683, -12.569, 15.507], [-14.126, -13.847, 15.146], [-11.394, -17.896, 15.53], [-9.686, -8.432, 15.403], [-11.873, -9.905, 15.131], [-9.131, -13.945, 15.403], [-11.511, -15.192, 15.627], [-7.235, -9.811, 15.202], [-9.398, -11.29, 15.442], [-12.274, -16.675, 17.733], [-10.11, -12.654, 17.722], [-12.509, -13.94, 17.713], [-14.762, -15.34, 17.605], [-8.071, -8.58, 17.665], [-10.38, -9.908, 17.644], [-12.669, -11.239, 17.662], [-9.875, -15.37, 17.699], [-10.639, -7.169, 17.597], [-7.786, -11.28, 17.604], [-10.641, -16.812, 19.911], [-8.565, -12.743, 19.911], [-10.876, -14.099, 19.911], [-13.186, -15.456, 19.911], [-6.49, -8.675, 19.911], [-8.8, -10.031, 19.911], [-11.11, -11.387, 19.911], [-13.42, -12.743, 19.911], [-9.034, -7.319, 19.911], [-11.344, -8.675, 19.911], [-13.878, -16.812, 22.158], [-11.802, -12.743, 22.158], [-14.112, -14.1, 22.158], [-11.333, -18.168, 22.158], [-9.726, -8.675, 22.158], [-12.036, -10.031, 22.158], [-9.257, -14.1, 22.158], [-11.567, -15.456, 22.158], [-7.182, -10.031, 22.158], [-9.492, -11.387, 22.158]]}, "work_of_adhesion_is_capped": "The calculated work to part is larger than the metal's own work of cohesion, so the work of adhesion is the latter. The work to part is the interface's, and a margin of under about 0.1 J/m² doesn't settle which would break first.", "run_times": ["search of a film's placings with PET-MAD (100 atoms): 43 s on 16 vCPUs (AMD EPYC).", "r²SCAN+rVV10 relaxation of a slab, 5 runs (40 to 100 atoms): 42 to 329 s each on 16 vCPUs (AMD EPYC, Intel Xeon)."]}